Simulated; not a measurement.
{"formula": "CsBiSe2", "space_group": "R3m", "property": "refractive index and optical absorption", "method": {"name": "r²SCAN with spin–orbit coupling, by independent particles, with the shift that would give HSE06's gap without the coupling, and without excitons, local fields or phonons", "program": "dft", "known_error": "In our tests it missed 15 measured gaps of compounds of Tl, Pb or Bi by 0.4 eV on average, mostly too low, and eight refractive indices were 4% too high."}, "notes": ["Each transition is smeared by 0.1 eV, which limits how well an onset is placed.", "The remaining notes are on the crystal's structure and ground state.", "Without spin–orbit coupling, the gap in r²SCAN+rVV10 of a compound of Pb, Bi or Po can be far wider than the real one, as it is in PbTe and Bi₂Te₃.", "With spin–orbit coupling a gap in r²SCAN+rVV10 is usually too narrow, so it needn't be nearer the real one than the gap without."], "values": {"refractive_index_at_long_wavelengths": 3.09, "electronic_permittivity": 9.58, "refractive_index_at_589_nm": 3.71, "refractive_index_at_589_nm_by_polarisation": {"across c": 3.88, "along c": 3.39}, "birefringence_at_long_wavelengths": 0.318, "birefringence_at_589_nm": 0.492, "abbe_number": null, "onset_of_direct_absorption_at_1_per_μm_eV": 1.53, "onset_above_band_gap_eV": 0.38, "onset_of_direct_absorption_at_10_per_μm_eV": 1.85, "direct_absorption_at_589_nm_per_μm": 18, "efficiency_of_an_ideal_solar_cell_0.5_μm_thick_by_direct_absorption_percent": 21.8}, "structure": {"cell": {"a": 4.291, "c": 25.237}, "sites": [["Cs", "3a", 0, 0, 0], ["Bi", "3a", 0, 0, 0.168], ["Se", "3a", 0, 0, 0.566], ["Se", "3a", 0, 0, 0.7698]], "relaxed_in": "r²SCAN+rVV10", "starting_structure": "a calculated one from the Alexandria database"}, "ground_state": {"method": "r²SCAN+rVV10", "program": "dft", "energy_above_hull_meV_per_atom": 8, "magnetic_order": "none"}, "notes_on_the_results": {"notes": ["Every transition is moved up by 0.29 eV, which without the coupling would make the least direct gap 1.98 eV, as in HSE06. The coupling narrows r²SCAN's least direct gap by 0.51 eV, to 1.18 eV, which the shift makes 1.47 eV. It narrows r²SCAN's band gap by 0.49 eV, and the same change turns the 1.64 eV in HSE06 into 1.15 eV.", "Some polarisation reaches 1 per μm at 1.52 eV, and at 1.64 eV all of them do, a spread of 0.12 eV. By axis, it is first reached at 1.52 eV across c and 1.64 eV along c.", "Up to 8 eV, the mean ε₂, smoothed by 0.1 eV, has peaks of 14 at 3.1 eV, 11 at 4.3 eV and 2.6 at 7.4 eV.", "Light of 589 nm lies above the direct gap, so the index there is the real part of a complex one, which we haven't tested and which can change fast with the wavelength. The mean index doesn't rise from 656 nm to 486, where it is 3.95 and 3.70, so it has no Abbe number.", "Sunlight (AM1.5G) offers 42.5 mA/cm² above the band gap of 1.15 eV, of which a film 500 nm thick on a mirror, with no reflection at its front, absorbs 28.0 by direct transitions. With only the radiative loss of a perfect absorber with that gap, a film's efficiency would be 21.8%. With so indirect a gap a real film also absorbs with a phonon's help, as silicon does, and could be far more efficient.", "Without the coupling, by the same functional and shift, absorption would reach 1 per μm at 2.21 eV, which is 0.57 eV above its band gap of 1.64 eV; the spread between polarisations would be 0.15 eV; at 589 nm the absorption would be 0.42 per μm and the index 3.48; a film's efficiency would be 14.1%.", "The remaining notes are on the crystal's structure and ground state.", "The crystal lies 8 meV per atom above another structure of this formula, one built by analogy with a form of KBiSe₂, in space group R-3m."]}, "run_times": {"this_property": ["r²SCAN single point, 2 runs (4 atoms): 8 s (81 k-points) and 14 s (338 k-points) on 4 vCPUs (Intel Xeon).", "r²SCAN single point with band energies, 4 runs (4 atoms, 81 k-points): from 6 s (bands at 15 k-points) to 13 s (bands at 51 k-points) on 4 vCPUs (Intel Xeon), summing to 39 s.", "HSE06 single point with band energies (4 atoms, 196 k-points, bands at 2 k-points): 28 s on 16 vCPUs (Intel Xeon).", "r²SCAN+SOC single point with band energies (4 atoms, 81 k-points, with a search for the band edges over many further k-points): 8 s on 16 vCPUs (Intel Xeon).", "r²SCAN+SOC single point with independent-particle optics (4 atoms, 256 k-points, 16,384-point k-mesh for the optics, 104 bands): 11 min on 16 vCPUs (Intel Xeon).", "r²SCAN single point with independent-particle optics (4 atoms, 256 k-points, 16,384-point k-mesh for the optics, 52 bands): 1.7 min on 16 vCPUs (Intel Xeon).", "r²SCAN single point with independent-particle optics (4 atoms, 196 k-points, 52 bands, k·p interpolation between the k-points): 53 s on 4 vCPUs (Intel Xeon).", "Together these used 3.7 vCPU-hours."]}}